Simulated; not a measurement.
{"formula": "GaAsO4", "space_group": "P3_121", "property": "the elastic constants, and the bulk, shear and Young's moduli, in a hybrid", "method": {"name": "small strains in a hybrid, starting from the crystal as relaxed in HSEsol", "program": "dft", "run_in": "HSEsol", "as_run": ["The DFT code strained the relaxed crystal in HSEsol. Its stresses are corrected for a coarse k-mesh by runs of r²SCAN."], "by_quantity": ["bulk modulus: HSEsol, Hill's mean"], "in_general": "The crystal is strained slightly along each independent direction, in the hybrid that relaxed it and its own magnetic order. Each cell's atoms are relaxed on a coarse k-mesh, and r²SCAN's change of stress on a fine one corrects for that, except in a magnetic or correlated insulator, or where a strain nearly closes r²SCAN's gap. The moduli are Hill's means at 0 K. The DFT code relaxes the crystal and each strained cell's atoms, and gives the stresses. Our own scripts combine them and fit the constants."}, "notes": ["The DFT code strained the relaxed crystal in HSEsol. Its stresses are corrected for a coarse k-mesh by runs of r²SCAN."], "structure": {"cell": {"a": 5.012, "c": 11.381}, "sites": [["Ga", "3a", 0.4529, 0, "1/3"], ["As", "3b", 0.4516, 0, "5/6"], ["O", "6c", 0.0868, 0.6861, 0.2824], ["O", "6c", 0.1088, 0.7082, 0.7934]], "relaxed_in": "HSEsol", "starting_structure": "a measured one from the Crystallography Open Database"}, "values": {"bulk_modulus_in_GPa": 34, "shear_modulus_in_GPa": 23, "Young's_modulus_in_GPa": 56}, "notes_on_the_results": {"notes": ["Elastic constants in GPa (atoms relaxed under strains of about 1%, x along a and y in the plane of a and b): C₁₁ = 52.5, C₁₂ = 19.4, C₁₃ = 21.1, C₃₃ = 91.8, C₄₄ = 29.3, C₁₄ = 1.7.", "A polycrystal, by Hill's mean: bulk modulus 34.5 GPa, shear modulus 23.0 GPa, Young's modulus 56.5 GPa, Poisson's ratio 0.23.", "Held at the hybrid's lattice and not its own, and with its atoms relaxed, r²SCAN gives a bulk modulus of 38.0 GPa and a shear modulus of 22.7 GPa."]}, "run_times": {"this_calculation": ["r²SCAN relaxation in a fixed cell for the elastic constants, 5 runs (18 atoms, 72 k-points): from 14 s (6 steps) to 27 s (5 steps) on 16 vCPUs (AMD EPYC), summing to 95 s.", "HSEsol relaxation in a fixed cell for the elastic constants, 4 runs (18 atoms, 18 k-points): from 73 s (3 steps) to 2.6 min (4 steps) on 16 vCPUs (AMD EPYC), summing to 6.7 min.", "r²SCAN single point for the elastic constants, 8 runs (18 atoms): from 6 s (18 k-points) to 21 s (72 k-points) on 4 vCPUs, summing to 90 s.", "Together these used 2.3 vCPU-hours."]}}